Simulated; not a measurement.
{"formula": "LaIn3", "space_group": "Pm-3m", "property": "sound speeds, the Debye temperature, and rough estimates of the thermal conductivity", "method": {"name": "Christoffel's equation for sound, starting from the crystal as relaxed in LDA", "program": "dft", "run_in": "LDA", "by_quantity": ["Debye temperature, longitudinal speed of sound, transverse speed of sound: LDA, from the elastic constants"], "in_general": "The elastic constants, from strained cells in the ground state's own method, give the speeds and the Debye temperature. Cahill's model gives the conductivity of a glass, and Slack's formula a rough one for the crystal, with no scattering calculated and the anharmonicity guessed from Poisson's ratio. In our test on 51 measured crystals, with r²SCAN's elastic constants, Slack's was typically off by a factor of 2.6, either way. The ground state's own program gives the stresses. Our own scripts fit the elastic constants to them, and apply the published formulas."}, "structure": {"cell": {"a": 4.656}, "sites": [["La", "1a", 0, 0, 0], ["In", "3c", 0, 0.5, 0.5]], "relaxed_in": "LDA", "starting_structure": "a calculated one from the Materials Project"}, "values": {"longitudinal_sound_speed_of_a_polycrystal_in_km/s": 3.69, "shear_sound_speed_of_a_polycrystal_in_km/s": 2.05, "Debye_mean_of_the_sound_speeds_in_km/s": 2.28, "highest_sound_speed_in_any_direction_in_km/s": 3.76, "lowest_sound_speed_in_any_direction_in_km/s": 1.91, "acoustic_impedance_of_a_polycrystal_in_MRayl": 29.4, "Debye_temperature_from_the_elastic_constants_in_K": 231, "least_lattice_thermal_conductivity_at_300_K_by_Cahill's_model_in_W/(m_K)": 0.48, "lattice_thermal_conductivity_at_300_K_by_Slack's_formula_in_W/(m_K)": null}, "notes_on_the_results": {"notes": ["Sound, from the elastic constants by the DFT code's LDA: in a polycrystal 3.69 km/s lengthwise and 2.05 in shear, from a bulk modulus of 64.0 GPa, a shear modulus of 33.3 GPa and a density of 7.95 g/cm³. Its acoustic impedance is 29.4 MRayl.", "The three waves' speeds in km/s are 3.60, 2.14 and 2.14 along a. Over all directions they range from 1.91 to 3.76.", "Debye temperature: 231 K, from a mean speed of 2.28 km/s, which is over the single crystal's directions and weights the slowest waves most.", "Cahill's model gives 0.48 W/(m K) at 300 K for the conductivity that its lattice would have as a glass, which is roughly the least that it could have.", "In LDA it is a metal, whose electrons carry and scatter heat, so Slack's estimate is left out."]}, "run_times": {"this_calculation": ["LDA relaxation in a fixed cell for the elastic constants, 2 runs (4 atoms, 16×16×16 k-mesh, 1 step): 8 s each on 16 vCPUs."]}}